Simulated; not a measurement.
{"formula": "MnFeF5·2H2O", "space_group": "Imma", "property": "band gap and magnetic moments under pressure", "method": {"name": "r²SCAN+U (U = 1.7 eV on Mn and 2.5 eV on Fe), from cells of slightly less and more volume with the shape and atoms relaxed, at 0 K", "program": "dft", "known_error": "In our tests of r²SCAN on nine mostly stiff crystals without moments, the gap's dE/d ln V was on average 1.0 eV from the measured one and its dE/dP 7 meV per GPa, though a soft crystal's error per GPa can be many times that, and those tests say nothing of a magnet's slopes."}, "notes": ["The remaining notes are on the crystal's structure and ground state.", "In our tests on five chlorides and bromides, the gap in r²SCAN with a U was up to 1.5 eV too narrow. We have tested no fluoride, whose gap may be several eV too narrow.", "r²SCAN+U can choose the wrong magnetic order, or give one to a crystal that really has none."], "caution": "The crystal's structure or ground state is in some doubt; see the notes after the results.", "structure": {"cell": {"a": 7.58, "b": 10.953, "c": 6.614}, "sites": [["Mn", "4a", 0, 0, 0], ["Fe", "4c", 0.25, 0.25, 0.25], ["O", "8h", 0, 0.0678, 0.6948], ["H", "16j", 0.1024, 0.0897, 0.6142], ["F", "4e", 0, 0.25, 0.3269], ["F", "16j", 0.2085, 0.1243, 0.0504]], "relaxed_in": "r²SCAN+U (U = 1.7 eV on Mn and 2.5 eV on Fe)", "starting_structure": "a measured one from the Crystallography Open Database"}, "values": {"gap_slope_with_pressure_meV_per_GPa": -95.2, "gap_slope_with_log_volume_eV": 5.12, "least_direct_gap_slope_with_log_volume_eV": 5.12, "log_moment_slope_with_log_volume": 0.04, "hydrostatic_bulk_modulus_GPa": 53.8}, "ground_state": {"method": "r²SCAN+U", "program": "dft", "energy_above_hull_meV_per_atom": 0, "band_gap_eV": 1.59, "magnetic_order": "ferrimagnetic"}, "notes_on_the_results": {"notes": ["With 2% less and more volume (steps of 0.02 in ln V), and the shape and atoms relaxed, in the same magnetic order, the pressure changes by +1.13 and −1.02 GPa, which is a bulk modulus of 53.8 GPa. Each 1% of volume changes a by 0.11%, b by 0.32% and c by 0.57%.", "The r²SCAN+U gap changes by −104 meV when squeezed and by +101 meV when stretched, so dE/d ln V is 5.12 eV and dE/dP is −95.2 meV per GPa.", "The gap stays direct, so the least direct gap has nearly the same slope.", "The integral of the spin density's size, which is 0.75 μB per atom, changes by −0.09% when squeezed and by +0.09% when stretched, so d ln m/d ln V is 0.04.", "The remaining notes are on the crystal's structure and ground state.", "A non-collinear magnetic order, of which none was calculated, is likely to be lower."]}, "run_times": {"this_property": ["r²SCAN+U relaxation in a fixed cell, 8 runs (26 atoms, 144 k-points, spin-polarised): from 20 s (2 steps) to 41 s (5 steps) on 16 vCPUs (AMD EPYC), summing to 4.0 min.", "r²SCAN+U single point with band energies, 3 runs (26 atoms, 144 k-points, bands at 37 k-points, spin-polarised): 16 to 20 s each on 16 vCPUs (AMD EPYC), summing to 55 s.", "Together these used 79 vCPU-minutes."]}}